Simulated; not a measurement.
{"formula": "CsV3O6(TeO3)2", "space_group": "P6_3", "property": "refractive index and optical absorption", "method": {"name": "r²SCAN by independent particles, moved to HSE06's gap, without excitons, local fields, phonons or spin–orbit coupling", "program": "dft", "known_error": "In our tests on 54 crystals with direct gaps over 1.2 eV, it missed the refractive index measured below the gap by 3% on average, while Abbe numbers were about a quarter too high, and absorption near the edge was often only half the measured."}, "notes": ["If p, d or f levels of Te form a band edge, spin–orbit coupling mixes them, which can brighten a weak or forbidden transition, though not one that parity forbids.", "The onsets share the error of HSE06's gap. In our tests on 35 oxides of early transition metals to which it gave over 4 eV, HSE06's gap was always wider than the measured one, mostly an edge of absorption, by 1.0 eV on average.", "The remaining notes are on the crystal's structure and ground state.", "In a chromate or an alkali metal's vanadate, the gap in r²SCAN can be too wide, as four were by 15 to 23% in our tests."], "structure": {"cell": {"a": 7.199, "c": 11.6}, "sites": [["Cs", "2b", "1/3", "2/3", 0.0046], ["V", "6c", 0.1241, 0.3342, 0.6791], ["Te", "2a", 0, 0, 0.4135], ["Te", "2b", "1/3", "2/3", 0.4374], ["O", "6c", 0.0824, 0.5377, 0.6991], ["O", "6c", 0.1174, 0.8688, 0.1482], ["O", "6c", 0.1213, 0.8576, 0.8324], ["O", "6c", 0.1902, 0.7882, 0.5138]], "relaxed_in": "r²SCAN", "starting_structure": "a calculated one from the Materials Project"}, "values": {"refractive_index_at_long_wavelengths": 2.15, "electronic_permittivity": 4.63, "refractive_index_at_589_nm": 2.24, "refractive_index_at_589_nm_by_polarisation": {"across c": 2.31, "along c": 2.07}, "birefringence_at_long_wavelengths": 0.218, "birefringence_at_589_nm": 0.244, "abbe_number": 19, "onset_of_direct_absorption_at_1_per_μm_eV": 4.18, "onset_above_band_gap_eV": 0.05, "onset_of_direct_absorption_at_10_per_μm_eV": 4.49, "direct_absorption_at_589_nm_per_μm": 0, "efficiency_of_an_ideal_solar_cell_0.5_μm_thick_by_direct_absorption_percent": 0.0}, "ground_state": {"method": "r²SCAN", "program": "dft", "energy_above_hull_meV_per_atom": 4, "magnetic_order": "none"}, "notes_on_the_results": {"notes": ["Every transition is moved up by 1.19 eV, which makes the least direct gap 4.13 eV, as in HSE06. That is also its band gap.", "The transition across r²SCAN's least direct gap, at M, is weak: its Kane energy 2|p|²/m is 0.01 eV, as a mean over polarisations (0.00 across c and 0.04 along c). That is summed over the 2 transitions within about 0.03 eV of the lowest. The first transition at that point whose mean Kane energy is 1 eV or more lies 0.80 eV higher.", "The polarisations' onsets lie close together: their spread, from where one reaches 1 per μm to where all do, is 0.02 eV.", "Up to 11 eV, the mean ε₂, smoothed by 0.1 eV, has peaks of 8.3 at 5.2 eV, 5.0 at 7.6 eV and 2.5 at 10.6 eV."]}, "run_times": {"this_property": ["HSE06 single point with band energies (36 atoms, 32 k-points, bands at 4 k-points): 2.1 min on 16 vCPUs (AMD EPYC).", "r²SCAN single point with independent-particle optics (36 atoms, 48 k-points, 292 bands, k·p interpolation between the k-points): 2.5 min on 4 vCPUs (AMD EPYC).", "r²SCAN single point with independent-particle optics (36 atoms, 48 k-points, 1 k-point for the optics, 87 empty bands): 72 s on 4 vCPUs (AMD EPYC).", "Together these used 48 vCPU-minutes."]}}